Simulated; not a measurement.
{"formula": "C2H10Ce2F10N2", "space_group": "C2/c", "property": "refractive index and optical absorption", "method": {"name": "r²SCAN+rVV10 by independent particles, moved to HSE06's gap, without excitons, local fields, phonons or spin–orbit coupling", "program": "dft", "known_error": "In our tests on 54 crystals with direct gaps over 1.2 eV, it missed the refractive index measured below the gap by 3% on average, while Abbe numbers were about a quarter too high, and absorption near the edge was often only half the measured."}, "notes": ["Local fields would lower the index and the absorption most for light polarised perpendicular to its layers. In our tests on four layered semiconductors, that index less the one within the layers was 0.2 to 0.6 too high, so a large birefringence may be half the real one, and a small one many times too small or of the wrong sign. r²SCAN+rVV10 misplaces the f levels of Ce, so the transitions from or to them are unreliable.", "The onsets share the error of HSE06's gap. In our three tests on gaps that end in an empty f level, HSE06 without spin–orbit coupling lay 0 to 1.1 eV above the measured optical gap.", "Coordinates of k are in the reciprocal axes of the conventional cell.", "The remaining notes are on the crystal's structure and ground state.", "The gap in r²SCAN+rVV10 is typically 20 to 30% too narrow, by our tests."], "caution": "Some of these results are doubtful; see the notes after them.", "structure": {"cell": {"a": 15.71, "b": 7.046, "c": 8.674, "beta": 90.84}, "sites": [["N", "8f", 0.0449, 0.2456, 0.4878], ["H", "8f", -0.001, 0.3086, 0.4173], ["H", "8f", 0.0437, 0.1109, 0.8726], ["H", "8f", 0.0626, 0.0159, 0.6363], ["H", "8f", 0.0632, 0.3439, 0.5695], ["H", "8f", 0.0978, 0.2152, 0.4234], ["Ce", "8f", 0.2202, 0.4076, 0.1707], ["C", "8f", 0.012, 0.0715, 0.5615], ["F", "8f", 0.0805, 0.4279, 0.1709], ["F", "8f", 0.1692, 0.1138, 0.2924], ["F", "8f", 0.1752, 0.1798, 0.9997], ["F", "8f", 0.1795, 0.2729, 0.7068], ["F", "8f", 0.1975, 0.4515, 0.4299]], "relaxed_in": "r²SCAN+rVV10", "starting_structure": "a measured one from the Crystallography Open Database"}, "values": {"refractive_index_at_long_wavelengths": 1.68, "electronic_permittivity": 2.82, "refractive_index_at_589_nm": 1.72, "refractive_index_at_589_nm_by_polarisation": {"along b": 1.7, "at 27° from a": 1.72, "at 28° from c": 1.73}, "birefringence_at_long_wavelengths": 0.021, "birefringence_at_589_nm": 0.025, "abbe_number": 22, "onset_of_direct_absorption_at_1_per_μm_eV": 4.26, "onset_above_band_gap_eV": 0.02, "onset_of_direct_absorption_at_10_per_μm_eV": 4.34, "direct_absorption_at_589_nm_per_μm": 0, "efficiency_of_an_ideal_solar_cell_0.5_μm_thick_by_direct_absorption_percent": 0.0}, "ground_state": {"method": "r²SCAN+rVV10", "program": "dft", "energy_above_hull_meV_per_atom": 97, "magnetic_order": "none"}, "notes_on_the_results": {"notes": ["Every transition is moved up by 1.60 eV, which makes the least direct gap 4.25 eV, as in HSE06. That is also its band gap, to within 0.02 eV.", "The transition across r²SCAN+rVV10's least direct gap, at a point near k = (0, 0, 0.22), is forbidden or nearly so: its Kane energy 2|p|²/m is under 0.01 eV. No transition at that point up to 3.0 eV higher has a mean Kane energy of 1 eV. But absorption is strong just above that gap, so the transition across the least direct gap doesn't describe the edge.", "The polarisations' onsets lie close together: their spread, from where one reaches 1 per μm to where all do, is 0.05 eV.", "Up to 11 eV, the mean ε₂, smoothed by 0.1 eV, has a peak of 3.0 at 4.7 eV.", "Spin–orbit coupling, which is left out, narrows the least direct gap by 0.12 eV, and may move the onsets by as much."]}, "run_times": {"this_property": ["HSE06 single point with band energies (52 atoms, 30 k-points, bands at 8 k-points): 5.7 min on 32 vCPUs (AMD EPYC).", "r²SCAN+rVV10 single point with independent-particle optics (52 atoms, 48 k-points, 24-point k-mesh for the optics, 291 bands, k·p interpolation between the k-points): 50 s on 16 vCPUs (AMD EPYC).", "r²SCAN+rVV10 single point with independent-particle optics (52 atoms, 48 k-points, 1 k-point for the optics, 120 empty bands): 47 s on 16 vCPUs (AMD EPYC).", "Together these used 3.4 vCPU-hours."]}}